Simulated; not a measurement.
{"subject": "InGaZnO₄ with Lu on 6.25% of the In sites (7.7×10²⁰ cm⁻³)", "series": ["Dopants on 6.25% of the In sites of InGaZnO₄ (7.7×10²⁰ cm⁻³)", "Lu on In in InGaZnO₄"], "host": {"name": "InGaZnO₄", "space_group": "R3m", "conventional_vectors_ang": {"a": [-1.655, 2.867, 0.0], "b": [3.311, 0.0, 0.0], "c": [0.0, 0.0, -25.765]}, "about": "Its lattice was relaxed beforehand in our DFT code, with r²SCAN. It's a crystal with its Ga and Zn in separate layers. Real IGZO has those mixed, and in transistors is mostly amorphous.", "conduction_edge_at": "Γ", "valence_edge_at": "0.33 of the way from Γ to Z"}, "cell": {"about": "One neutral dopant in a periodic cell with the undoped lattice, so the dopants form an ordered array, all of them substitutional, with no pairs, clusters or compensating defects. It doesn't show whether so much can be dissolved, or how much of it would be active in a real sample. In particular, one neutral dopant can't form a negative DX centre by taking another's electron.", "formula": "Zn16In15Ga16O64Lu", "nearest_dopants_apart_ang": 11.5, "vectors_ang": [[-6.621, 3.823, 8.588], [6.621, 3.823, 8.588], [0.0, 7.646, -8.588]]}, "structure": {"method": "r²SCAN in VASP 6.6.1 (our patched build), on a k-mesh of 3×3×3, through Γ, with our own optimiser. PBEsol first relaxed 6 starts with no symmetry in a cell of 63 atoms: the dopant on its site, with its neighbours moved out or in, with a bond broken in either of two ways, and shaken. r²SCAN then relaxed the lowest few there, each with the symmetry that it nearly had, and the best once more with no symmetry and a bond stretched. The lowest, and up to three others that might be lower at this concentration, were then relaxed in this cell. A form with less symmetry is taken only if it's lower by about 0.03 eV. In r²SCAN, a dopant whose valence differs from the replaced atom's began with a moment, and unless one is given lost it, or was lower without it. A hybrid's own relaxation, which wasn't run, might trap a carrier that this leaves free.", "site": "In site, beside 6 O", "point_group": "3m", "keeps_the_site's_symmetry": true, "dopant's_move_ang": 0.13, "bonds_ang": ["O 2.202", "O 2.202", "O 2.202", "O 2.228", "O 2.228", "O 2.228"], "the_replaced_atom's_bonds_ang": ["O 2.185", "O 2.185", "O 2.185", "O 2.191", "O 2.191", "O 2.191"], "atoms_near_the_dopant_ang": ["Lu 0.000 0.000 0.000", "O 1.721 -0.994 -0.949", "O 0.000 1.987 -0.949", "O -1.721 -0.994 -0.949", "O 1.644 0.949 1.168", "O 0.000 -1.898 1.168", "O -1.644 0.949 1.168", "O 0.000 0.000 -2.749", "In 1.662 2.880 0.149", "In -1.663 -2.879 0.149", "In -1.662 2.880 0.149", "In -3.325 -0.001 0.149", "In 1.663 -2.879 0.149", "In 3.325 -0.001 0.149", "Ga 1.669 -0.964 -2.889", "Ga 0.000 1.927 -2.889", "Ga -1.669 -0.964 -2.889", "Zn 1.652 0.954 3.132", "Zn 0.000 -1.907 3.132", "Zn -1.652 0.954 3.132", "O 0.000 0.000 3.722", "O 3.305 1.908 -0.938", "O 0.000 -3.816 -0.939", "O -3.305 1.908 -0.938", "O 3.320 -1.917 1.200", "O 0.000 3.834 1.200", "O -3.320 -1.917 1.200"]}, "lattice_strain": {"method": "r²SCAN in VASP 6.6.1 (our patched build): the doped cell's stress, less the undoped cell's and corrected for the plane waves' cutoff and the forces left on its atoms, over the host's stiffness. This is the strain that would free the cell, to first order, averaged over the dopant's orientations. It includes the free carriers' own effect. The bands below are at the undoped lattice, and the gap's further change is the undoped host's under this strain, in r²SCAN.", "known_error": "Against measured lattices, for 17 dopants in Si, Ge, diamond, GaAs, GaSb and two oxides, the median error in the strain over the dopants' density was 0.25 Å³, or 9%, with every sign right, which passed our check. In those oxides, Nb's in SrTiO₃ was 1% too large, and Sn's in In₂O₃ 37% too small. It has no layered host.", "mean_linear_strain_percent": 0.031, "by_axis_percent": {"across c": 0.101, "along c": -0.11}, "linear_strain_over_the_dopants'_density_ang3": 0.4, "gap's_further_change_eV": 0.0}, "bands": {"method": "Each method is a self-consistent run in VASP 6.6.1 (our patched build) on the structure above, with a Gaussian smearing of 0.08 eV and no spin–orbit coupling. Our own script unfolds its orbitals by projecting them on the host's Bloch states. A doped cell's band edge is where most of the weight of the host's edge state has gone, so the dopant's own states may lie in the gap beyond it. Where the dopant splits degenerate states, an edge or valley is the mean of those that fold onto one k-point of the cell. Changes are from the same cell with no dopant, and an edge's own shift is against the mean potential at the cores of the host's atoms beyond the dopant's neighbours. A share on an atom is that of the weight within all the atoms' spheres. Carriers count as free where over half of their orbital (or 35%, if that gives a whole number of them) lies on the host's few states nearest the edge, or nearly all on its nearest dozen, and the edge itself holds some. Two filled orbitals that share one such state evenly count as one. The plane waves reach 430 eV, with the PAW files Ga_d_GW, In_d_GW, Lu_3, O_GW and Zn_GW. The array folds host states near the conduction edge onto each other, and the dopant's self-consistent potential mixes them. The scattering potential is the root-mean-square matrix element between those that first become nearly level, about 1.09 eV from the edge and 0.60 Å⁻¹ apart, times the cell's volume. Where a second band is nearly level at the same wavevector, the mean includes the element with it too, which may be zero by symmetry. In the Born approximation the rate of scattering between them goes as its square. It isn't a mobility, and says nothing of scattering between other states. It's left out where the dopant mixes them strongly with further levels.", "known_error": "For 11 isovalent dopants in tetrahedral hosts and In₂O₃, HSE06's change of gap, with the lattice free, always had the measured sign, and a median error of 0.02 eV, or 18% (15 to 34% in the meta-GGAs). It missed our check on the differences between one host's dopants. In our tests on F in ZnO and Al in Si, a cutoff of 620 eV with finer grids moved the meta-GGAs' change of gap, Fermi level and mass by at most 1%. For Al in 54 atoms of Si, a finer k-mesh moved HSE06's by 3%, 1% and under 1%. The array's shape matters. For 147 dopants in two shapes of cell, scaled to one concentration, r²SCAN's change of gap differed by a median of 0.012 eV (28% of it), and for one in ten by over 0.04 eV, or more than its own size. ", "r²SCAN, a meta-GGA": {"k_mesh": "3×3×3, through Γ", "spin": "It was run without spin.", "outcome": "It gives no free carriers.", "undoped_gap_eV": 1.746, "gap_change_eV": 0.072, "conduction_edge": {"shift_eV": 0.067, "weight_kept_percent": 99, "on_the_dopant_percent": 0.7}, "valence_edge": {"shift_eV": -0.005, "weight_kept_percent": 99, "on_the_dopant_percent": 0.1}, "gap_between_the_cell's_filled_and_empty_bands_at_the_k_points_run_eV": 1.817, "conduction_band_at_the_level_that_one_electron_for_each_dopant_would_reach": {"slope_over_the_undoped_band's": 1.0, "with_only_the_seven_nearest_put_down_to_the_array": 1.0, "with_the_array's_own_slowing": 0.99, "weight_kept_percent": 98, "on_the_dopant_percent": 0.5, "on_the_replaced_atom_when_undoped_percent": 1.8}, "scattering_potential_for_electrons_eV_ang3": 38.0}, "TASK, a meta-GGA made for band gaps": {"k_mesh": "3×3×3, through Γ", "spin": "It was run without spin.", "outcome": "It gives no free carriers.", "undoped_gap_eV": 2.672, "gap_change_eV": 0.069, "conduction_edge": {"shift_eV": 0.065, "weight_kept_percent": 99, "on_the_dopant_percent": 0.6}, "valence_edge": {"shift_eV": -0.004, "weight_kept_percent": 99, "on_the_dopant_percent": 0.0}, "gap_between_the_cell's_filled_and_empty_bands_at_the_k_points_run_eV": 2.741, "conduction_band_at_the_level_that_one_electron_for_each_dopant_would_reach": {"slope_over_the_undoped_band's": 1.01, "with_only_the_seven_nearest_put_down_to_the_array": 1.0, "with_the_array's_own_slowing": 0.99, "weight_kept_percent": 98, "on_the_dopant_percent": 0.4, "on_the_replaced_atom_when_undoped_percent": 1.7}, "scattering_potential_for_electrons_eV_ang3": 47.0}, "LAK, a meta-GGA made for gaps and bonding": {"k_mesh": "3×3×3, through Γ", "spin": "It was run without spin.", "outcome": "It gives no free carriers.", "undoped_gap_eV": 1.978, "gap_change_eV": 0.07, "conduction_edge": {"shift_eV": 0.065, "weight_kept_percent": 99, "on_the_dopant_percent": 0.7}, "valence_edge": {"shift_eV": -0.005, "weight_kept_percent": 99, "on_the_dopant_percent": 0.0}, "gap_between_the_cell's_filled_and_empty_bands_at_the_k_points_run_eV": 2.048, "conduction_band_at_the_level_that_one_electron_for_each_dopant_would_reach": {"slope_over_the_undoped_band's": 1.0, "with_only_the_seven_nearest_put_down_to_the_array": 1.0, "with_the_array's_own_slowing": 0.99, "weight_kept_percent": 98, "on_the_dopant_percent": 0.5, "on_the_replaced_atom_when_undoped_percent": 1.8}, "scattering_potential_for_electrons_eV_ang3": 39.0}, "no_result": {"HSE06": "It wasn't run in this cell."}, "agreement": "The methods agree on the number of free carriers. At the undoped lattice the gap widens in r²SCAN, TASK and LAK."}, "run_times": ["PBEsol relaxation of a doped cell in VASP, 6 runs (63 atoms): 435 to 913 s each on 8 vCPUs (AMD EPYC, Intel Xeon).", "r²SCAN relaxation of a doped cell in VASP, 4 runs (63 to 112 atoms): 2,242 to 8,614 s each on 32 vCPUs (AMD EPYC).", "r²SCAN bands of the doped cell in VASP (112 atoms): 1,483 s on 32 vCPUs (AMD EPYC).", "r²SCAN bands of the undoped cell in VASP (112 atoms): 1,329 s on 32 vCPUs (Intel Xeon).", "TASK bands of the doped cell in VASP (112 atoms): 9,355 s on 32 vCPUs (AMD EPYC).", "TASK bands of the undoped cell in VASP (112 atoms): 3,031 s on 32 vCPUs (AMD EPYC).", "LAK bands of the doped cell in VASP (112 atoms): 968 s on 32 vCPUs (AMD EPYC).", "LAK bands of the undoped cell in VASP (112 atoms): 1,080 s on 32 vCPUs (Intel Xeon).", "r²SCAN stress of the doped cell in VASP (112 atoms): 2,322 s on 32 vCPUs (Intel Xeon).", "r²SCAN stress of the undoped cell in VASP (112 atoms): 1,818 s on 32 vCPUs (AMD EPYC)."]}